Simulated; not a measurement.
{"formula": "Ca2Ni4ZnP3", "space_group": "P-4m2", "property": "electric field gradients and quadrupole couplings", "method": {"name": "r²SCAN", "program": "our DFT code", "known_error": "In our tests on 74 crystals, 83 quadrupole couplings of various elements lay typically 10% from the measured ones, and within 25% four times in five, though small ones can be far off."}, "notes": ["The gradients are for atoms at rest. Vzz is the tensor's principal value of largest size. A coupling is the size of eQVzz/h, for the isotope's tabulated quadrupole moment Q (Stone, IAEA, INDC(NDS)-0833, 2021). A site's number counts its element's sites in the structure's order."], "caution": "Some of these results are doubtful; see the notes after them.", "structure": {"cell": {"a": 3.933, "c": 9.36}, "sites": [["Ca", "2g", 0, 0.5, 0.2461], ["Ni", "1a", 0, 0, 0], ["Ni", "1b", 0.5, 0.5, 0], ["Ni", "2g", 0, 0.5, 0.6329], ["Zn", "1c", 0.5, 0.5, 0.5], ["P", "1d", 0, 0, 0.5], ["P", "2g", 0, 0.5, 0.8709]], "relaxed_in": "r²SCAN", "starting_structure": "a calculated one from the Alexandria database"}, "values": {"sites": {"Ca": {"Vzz_1e21_V_per_m2": 0.9, "asymmetry": 0.69, "isotope": "43Ca", "quadrupole_coupling_size_MHz": 0.886, "highest_NQR_line_MHz": 0.18}, "Ni1": {"Vzz_1e21_V_per_m2": 0.81, "asymmetry": 0.0, "isotope": "61Ni", "quadrupole_coupling_size_MHz": 3.16, "highest_NQR_line_MHz": 1.58}, "Ni2": {"Vzz_1e21_V_per_m2": 0.97, "asymmetry": 0.0, "isotope": "61Ni", "quadrupole_coupling_size_MHz": 3.78, "highest_NQR_line_MHz": 1.89}, "Ni3": {"Vzz_1e21_V_per_m2": 4.09, "asymmetry": 0.12, "isotope": "61Ni", "quadrupole_coupling_size_MHz": 16.0, "highest_NQR_line_MHz": 8.03}, "Zn": {"Vzz_1e21_V_per_m2": 0.17, "asymmetry": 0.0, "Vzz_axis": "along c", "isotope": "67Zn", "quadrupole_coupling_size_MHz": 0.49, "highest_NQR_line_MHz": 0.147}, "P1": {"Vzz_1e21_V_per_m2": -2.52, "asymmetry": 0.0}, "P2": {"Vzz_1e21_V_per_m2": -0.17, "asymmetry": 0.27}}}, "ground_state": {"method": "r²SCAN", "program": "our DFT code", "energy_above_hull_meV_per_atom": 44, "magnetic_order": "none"}, "notes_on_the_results": {"notes": ["At Zn, a coarser mesh of k-points changes the gradient by 9%.", "The gradient at Ni1, Ni2 and Ni3 is less sure than the known error says. In our repeats of gradients over 0.3 × 10²¹ V/m² that passed our other checks, our DFT code's and VASP's sizes differed by over a quarter at 17 of 48 sites of Ni and 12 of 44 of Ir, against 4% of all others.", "At Ca, Ni1, Ni2, Ni3, P1 and P2, a coarser mesh of k-points may change the gradient by up to a quarter, or by 0.04 × 10²¹ V/m² where it is small."]}, "run_times": {"this_property": ["Our DFT code, r²SCAN single point with electric field gradients (10 atoms, 2,700 k-points): 40 s on 16 vCPUs (AMD EPYC).", "Our DFT code, r²SCAN single point with electric field gradients (10 atoms, 1,280 k-points): 84 s on 4 vCPUs (AMD EPYC).", "Together these used 16 vCPU-minutes."]}}